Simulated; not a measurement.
{"formula": "TlSbO3", "space_group": "P6_322", "property": "spin–orbit splittings at the band edges", "method": {"name": "r²SCAN with spin–orbit coupling", "program": "dft", "known_error": "In our tests on 11 semiconductors with no atom heavier than tellurium, r²SCAN's split-off energies were typically 5% under the measured ones (in Carrier and Wei, arXiv:cond-mat/0403409), while its gaps are usually too narrow, and its spin splittings have had only one test against measurement (Sakano et al., arXiv:1205.3005)."}, "notes": ["The bands, and so the gap, were made self-consistent with spin–orbit coupling, with no atom moved.", "Coordinates of k are in the reciprocal axes of the conventional cell.", "The remaining notes are on the crystal's structure and ground state.", "The gap in r²SCAN+rVV10 is typically 20 to 30% too narrow, by our tests."], "caution": "The crystal's structure or ground state is in some doubt; see the notes after the results.", "values": {"r²SCAN_gap_without_the_coupling_eV": 2.76, "r²SCAN_gap_with_the_coupling_eV": 2.68, "valence_top_at": "Γ", "conduction_bottom_at": "near k = (0.15, 0, 0)", "valence_spin_splitting_meV": 0, "valence_spin_splitting_coefficient_α_eV_Å": "under 0.05", "conduction_spin_splitting_meV": 17}, "structure": {"cell": {"a": 5.323, "c": 14.025}, "sites": [["Tl", "4f", "1/3", "2/3", -0.0625], ["Sb", "2b", 0, 0, 0.25], ["Sb", "2c", "1/3", "2/3", 0.25], ["O", "12i", 0.0478, 0.3333, 0.171]], "relaxed_in": "r²SCAN+rVV10", "starting_structure": "a calculated one from the Materials Project"}, "ground_state": {"method": "r²SCAN+rVV10", "program": "dft", "energy_above_hull_meV_per_atom": 0, "magnetic_order": "none"}, "notes_on_the_results": {"notes": ["Without the coupling, neither edge is a threefold level that lies clear of the other bands, so no split-off energy is given.", "Spins at the valence edge: the band's two branches lie within 1 meV of each other. Near Γ they have no splitting that is linear in k, or one with a coefficient under 0.05 eV Å. The fit gives about 0.009, which is too small to be resolved here.", "Spins at the conduction edge: the band's two branches lie 17 meV apart. The edge lies 0.199 Å⁻¹ from Γ, where time reversal makes them meet, and 41 meV lower than the band there. That is more than the splitting, so the edge has been moved by something else, and no linear coefficient describes it. Close to Γ the band's branches part by 2αk, with α of 0.06 eV Å across [0 0 1] and next to nothing along it, which doesn't count as the edge's.", "The remaining notes are on the crystal's structure and ground state.", "The crystal's relaxation moved far from the starting structure."]}, "run_times": {"this_property": ["r²SCAN single point, 2 runs (20 atoms): 9 s (50 k-points) and 15 s (147 k-points) on 4 vCPUs (Intel Xeon 6975P-C).", "r²SCAN single point with band energies, 2 runs (20 atoms, 50 k-points): 20 s (bands at 39 k-points) and 25 s (bands at 13 k-points) on 4 vCPUs.", "r²SCAN+SOC single point with band energies (20 atoms, 50 k-points, with a search for the band edges over many further k-points): 46 s on 16 vCPUs (AMD EPYC).", "Together these used 17 vCPU-minutes."]}}